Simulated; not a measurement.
{"formula": "RbClO3", "space_group": "R3m", "property": "piezoelectric response", "method": {"name": "r²SCAN, from the Berry phases and stresses of strained cells, the Born charges and the vibrations at Γ, at 0 K", "program": "dft", "known_error": "In our tests of r²SCAN on three crystals like wurtzite, d₃₃ was 2 to 20% from the measured one, and a soft crystal's coefficients, or those whose electrons' and atoms' parts largely cancel, can be much further off."}, "notes": ["The coefficients are the independent ones of one domain, in Voigt's notation, with x along a and y in the plane of a and b. e is for a held strain, and d for a free crystal. Both change sign in the inverted crystal.", "The remaining notes are on the crystal's structure and ground state.", "The gap in r²SCAN is typically 20 to 30% too narrow, by our tests."], "caution": "The crystal's structure or ground state is in some doubt; see the notes after the results.", "values": {"largest_longitudinal_e_C_per_m2": 0.38, "largest_longitudinal_d_pC_per_N": 23.1, "largest_shear_d_pC_per_N": 21.4, "size_of_hydrostatic_d_pC_per_N": 14.0, "largest_longitudinal_g_mV_m_per_N": 424, "largest_thickness_coupling_k2_percent": 12.1, "largest_shear_thickness_coupling_k2_percent": 6.7, "largest_clamped_film_e31f_C_per_m2": 0.17, "largest_harvesting_figure_GPa": 0.55, "e_C_per_m2": {"e15": -0.11, "e22": 0.05, "e31": -0.09, "e33": -0.38}, "d_pC_per_N": {"d15": -9.0, "d22": 2.3, "d31": 4.6, "d33": -23.1}, "elastic_constants_GPa": {"C11": 41.4, "C12": 13.8, "C13": 14.8, "C33": 22.1, "C44": 13.1, "C14": -1.0}}, "structure": {"cell": {"a": 6.077, "c": 8.113}, "sites": [["Rb", "3a", 0, 0, 0], ["Cl", "3a", 0, 0, 0.4665], ["O", "9b", 0.1314, 0.8686, 0.3961]], "relaxed_in": "r²SCAN", "starting_structure": "a measured one from the Crystallography Open Database"}, "ground_state": {"method": "r²SCAN", "program": "dft", "energy_above_hull_meV_per_atom": 97, "magnetic_order": "none"}, "notes_on_the_results": {"notes": ["The longitudinal e is largest in size along c, at −0.38 C/m². Of that, 0.00 comes from the electrons with the atoms held, and −0.38 from the atoms' shifts, to which the vibration at 79 cm⁻¹ (49% Rb, 29% O and 21% Cl, by kinetic energy) gives −0.20.", "A plate's most nearly longitudinal thickness vibration has a coupling k² of up to 12.1%, with the plate's normal along c. Along it, the static permittivity with the cell held is 5.3, and the stiffness against stretching is 22 GPa. A shear thickness vibration's k² is up to 6.7%, with the normal along (x, y, z) = (0.00, 0.58, 0.81). Its motion is along (x, y, z) = (0.00, −0.67, 0.74), with an e of 0.16 C/m² in size and a stiffness at zero field of 7.6 GPa. The static permittivity along that normal is 5.3.", "In a film that its substrate holds in the plane, the transverse coefficient e₃₁,f, which is the charge on its faces for a stretch in the plane, is up to 0.17 C/m² in size, with the film's normal along (x, y, z) = (0.00, −0.28, 0.96). With that normal, e₃₁,f is +0.17 C/m² for a stretch along (x, y, z) = (1.00, 0.00, 0.00), against +0.11 for one across that. Of the +0.17, −0.07 comes from the electrons with the atoms held, and +0.24 from the atoms' shifts, to which the vibration at 609 cm⁻¹ (69% O and 31% Cl, by kinetic energy) gives +0.18. The harvesting figure e₃₁,f²/ε is up to 0.55 GPa, with the normal along (x, y, z) = (0.00, −0.28, 0.96), where the film's relative permittivity is 6.0.", "In size, the largest longitudinal d is 23.1 pC/N, along c. The largest voltage coefficient g of a plate with electrodes on its faces, which is d over the free crystal's permittivity, both along its normal, is 424 mV m/N, along c. The largest shear coefficient of any cut is 21.4 pC/N in size, with the field along (x, y, z) = (0.00, 0.66, 0.75), and the shear in a plane that contains the field. The hydrostatic coefficient, which is the polarisation that an equal pressure on all sides gives, is 14.0 pC/N in size. For a field along the polar axis, in whichever sense gives the larger result, the least of the three principal strain coefficients is −4.6 pC/N.", "The remaining notes are on the crystal's structure and ground state.", "Learned potentials relaxed some other structures of this formula and put them higher, and DFT didn't calculate them, so one may still be lower."]}, "run_times": {"this_property": ["r²SCAN DFPT Γ-point phonons, permittivity and Born charges with their ground state (5 atoms, 108 k-points, further k-points of its own for the field's response): 20 s on 4 vCPUs (Intel Xeon).", "r²SCAN single point with Berry-phase polarisation, 5 runs (5 atoms, 6×6×6 k-mesh): 9 to 12 s each on 4 vCPUs (AMD EPYC), summing to 56 s.", "Together these used 5.1 vCPU-minutes."]}}